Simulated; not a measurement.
{"formula": "Ba2CaBi2", "space_group": "Cmc2_1", "property": "doping limits", "method": {"name": "r²SCAN+rVV10 supercells of the charged native defects, at one k-point, corrected for their size, and set against HSE06's band edges", "program": "VASP 6.6.1, with our DFT code for the band edges and the permittivity, and pydefect 0.10.1 for the correction", "known_error": "Where two crystals' limits differed by 0.75 eV or more, the one with the lower value had reached the higher measured carrier density in 26 of 26 p-type pairs, mostly against three oxides, and 36 of 47 n-type ones, and in wide gaps the limits can be too hopeful by 0.7 eV or more."}, "notes": ["The limits are from vacancies of Ba, Ca and Bi; interstitial Ba, Ca and Bi; the antisites Bi on Ba, Bi on Ca, Ba on Bi and Ca on Bi. Net charges are in brackets, with any spin. With its electrons paired, each is taken at its usual charges, or, if it has none, at growing charges of both signs, up to one that is too great for it, and beyond 4 only as far as its ions' full charges lead. Unpaired electrons are tried where one of those states has a level for them. A listed state needn't be the defect's stable one anywhere in the gap, and at a high charge may include carriers that the host traps beside it. The supercell has 50 atoms, and its images lie 13.2 Å apart. There, at one mean-value k-point, away from Γ, VASP relaxed 135 defect structures with PBEsol, and then, with r²SCAN+rVV10, each defect's best at each charge that it held. A relaxation stops, often at its first step in the second functional, once it is predicted to gain under 4 meV more in the first or 8 meV in the second, and that gain is counted. One that runs out of steps may have up to 50 meV left. The size correction (after Kumagai and Oba) uses a static permittivity of 14.4 to 15.3 by axis.", "A limit is the Fermi level at which the first of these native defects costs nothing, and says nothing of whether a dopant dissolves or is shallow.", "The remaining notes are on the crystal's structure and ground state.", "Without spin–orbit coupling, the gap in r²SCAN+rVV10 of a compound of Pb, Bi or Po can be far wider than the real one, as it is in PbTe and Bi₂Te₃.", "With spin–orbit coupling a gap in r²SCAN+rVV10 is usually too narrow, so it needn't be nearer the real one than the gap without."], "caution": "Some of these results are doubtful; see the notes after them.", "structure": {"cell": {"a": 5.169, "b": 19.292, "c": 8.694}, "sites": [["Ba", "4a", 0, 0.0361, 0], ["Ba", "4a", 0, 0.2018, 0.3338], ["Ca", "4a", 0, 0.404, 0.1521], ["Bi", "4a", 0, 0.1762, 0.7428], ["Bi", "4a", 0, 0.438, 0.7903]], "relaxed_in": "r²SCAN+rVV10", "starting_structure": "a calculated one from the Alexandria database"}, "values": {"host_band_gap_eV": 1.36, "p_type_limit_above_valence_band_eV": 0.59, "n_type_limit_below_conduction_band_eV": -0.3, "growth_for_these_limits": "the best for each doping"}, "ground_state": {"method": "r²SCAN+rVV10", "program": "our DFT code", "energy_above_hull_meV_per_atom": 1, "magnetic_order": "none"}, "notes_on_the_results": {"notes": ["Aligned by the mean electrostatic potential, HSE06's valence-band top lies 0.15 eV below r²SCAN+rVV10's, and its conduction-band bottom 0.11 eV above r²SCAN+rVV10's, whose gap is 1.11 eV with the supercell's settings. These values leave out spin–orbit coupling, which narrows the ground state's gap by 0.37 eV. The chemical potentials are bounded by the crystal's competing phases, calculated in our DFT code with r²SCAN+rVV10 at 0 K. Any lower form of its own formula is ignored. These energies put the crystal 1 meV per atom above its competing phases of other formulas, which is within the functional's error, so it is taken as level with them, which narrows the chemical potentials' range or fixes them.", "p-type limit: 0.59 eV, counted from the valence-band top into the gap. With the Fermi level there, interstitial Ca (2+) costs nothing. This is with chemical potentials, counted from the elements at 0 K, of −1.01 eV for Ba, −0.90 eV for Ca and −1.43 eV for Bi, in equilibrium with solid Ba₃Bi₂ (structure by analogy), solid BaCa₂Bi₂ (structure by analogy) and solid Ba₄Bi₃ (structure by analogy). The limit depends on how stable solid Ba₃Bi₂, solid BaCa₂Bi₂ and solid Ba₄Bi₃ really are, for which only a predicted structure was used.", "In that growth, with the Fermi level at the valence-band top, the formation energies, in the order in which the donors would pin it, are −1.19 eV for interstitial Ca (2+), −0.84 eV for interstitial Ba (2+), 0.02 eV for Ca on Bi (3+), 0.09 eV for Ca on Bi (4+, spin 1/2), 0.14 eV for Ba on Bi (4+, spin 1/2), 0.36 eV for the Bi vacancy (2+, spin 1/2), 0.65 eV for the Bi vacancy (3+), 1.17 eV for Ca on Bi (5+), 0.71 eV for Ba on Bi (3+), 1.23 eV for Ba on Bi (5+), 0.33 eV for interstitial Ba (+, spin 1/2), 1.09 eV for interstitial Bi (3+), 0.82 eV for Ca on Bi (2+, spin 1/2), 1.06 eV for interstitial Bi (2+, spin 1/2), 1.54 eV for Ba on Bi (2+, spin 1/2), 1.70 eV for Bi on Ca (2+, spin 1/2), 0.89 eV for the Bi vacancy (+), 1.14 eV for interstitial Bi (+), 1.66 eV for Bi on Ca (+), 2.27 eV for Bi on Ba (+), 2.61 eV for Ba on Bi (+, spin 1) and 2.62 eV for Ca on Bi (+, spin 1). Where a defect costs more at a greater charge, by these energies it never takes that charge with the Fermi level in the gap. Interstitial Ca (2+) has 4 Bi at 3.12 to 3.28 Å, 1 Ba at 3.65 Å and 1 Ca at 3.71 Å, and one Ba atom has moved 1.1 Å away from it.", "n-type limit: −0.30 eV, counted from the conduction-band bottom into the gap, and so inside the band. Only with the Fermi level there would the Ca vacancy (2−) cost nothing. This is with chemical potentials, counted from the elements at 0 K, of −0.83 eV for Ba, −0.72 eV for Ca and −1.70 eV for Bi, in equilibrium with solid Ba₃Bi₂ (structure by analogy), solid BaCa₂Bi₂ (structure by analogy) and solid Ba₅Bi₃ from the Materials Project. The limit depends on how stable solid Ba₃Bi₂ and solid BaCa₂Bi₂ really are, for which only a predicted structure was used.", "In that growth, with the Fermi level at the conduction-band bottom, the formation energies, in the order in which the acceptors would pin it, are 0.60 eV for the Ca vacancy (2−), 1.00 eV for the Ba vacancy (2−), 2.06 eV for Bi on Ca (3−), 3.70 eV for Bi on Ba (5−), 3.11 eV for Bi on Ba (4−, spin 1/2), 2.46 eV for interstitial Bi (3−), 2.59 eV for Bi on Ba (3−), 1.87 eV for interstitial Bi (2−, spin 1/2), 2.38 eV for Bi on Ca (2−, spin 1/2), 1.38 eV for interstitial Bi (−), 2.98 eV for Bi on Ba (2−, spin 1/2), 1.66 eV for the Ca vacancy (−, spin 1/2), 5.03 eV for Ba on Bi (3−), 5.19 eV for Ca on Bi (3−), 3.70 eV for Ca on Bi (2−, spin 1/2), 2.13 eV for the Ba vacancy (−, spin 1/2), 2.35 eV for Bi on Ca (−), 2.44 eV for the Bi vacancy (−), 2.99 eV for Bi on Ba (−), 4.51 eV for Ba on Bi (−) and 4.59 eV for Ca on Bi (−). Where a defect costs more at a greater charge, by these energies it never takes that charge with the Fermi level in the gap. For Bi on Ca (5−) there is only a rough estimate from PBEsol, by which it would pin the Fermi level later. Around the Ca vacancy (2−), its 4 nearest Bi (at first 3.11 to 3.28 Å away) move by up to 0.2 Å outwards.", "Bi on Ba (3+), Bi on Ba (2+) and Bi on Ca (3+) are left out, since each doesn't hold that charge here, and takes electrons from the valence band or from distant atoms. The Bi vacancy (3−), the Bi vacancy (2−), Bi on Ca (4−) and Ba on Bi (2−) are left out, since each doesn't hold that charge here, and gives electrons to the conduction band or to distant atoms. Whether a defect holds a charge was tested only in PBEsol or r²SCAN, so a state that is left out might be held with the Fermi level between r²SCAN's band edge and HSE06's. The n-type limit lies beyond r²SCAN's own band edge, so such a state could pin the Fermi level sooner. A hole or an electron in a wide orbital that is made of a band's own states is taken to move with that band's edge from r²SCAN to HSE06. The formation energies above include that change, which is 0.29 eV for Ba on Bi (5+), 0.29 eV for Ca on Bi (5+), 0.21 eV for the Bi vacancy (−), 0.15 eV for the Ba vacancy (−, spin 1/2), 0.15 eV for the Ca vacancy (−, spin 1/2), 0.42 eV for Ba on Bi (−), 0.42 eV for Ca on Bi (−), 0.21 eV for Ca on Bi (3−) and 0.11 eV for Ca on Bi (2−, spin 1/2)."]}, "run_times": {"this_property": ["Our DFT code, r²SCAN single point, 2 runs (10 atoms): 14 s (24 k-points) and 33 s (120 k-points) on 4 vCPUs (AMD EPYC).", "Our DFT code, r²SCAN single point with band energies, 2 runs (10 atoms, 24 k-points): 16 s (bands at 8 k-points) and 36 s (bands at 49 k-points) on 4 vCPUs (AMD EPYC).", "Our DFT code, HSE06 single point with band energies (10 atoms, 48 k-points, bands at 1 k-point): 1.8 min on 32 vCPUs (AMD EPYC).", "Our DFT code, r²SCAN single point with band energies (10 atoms, 48 k-points, bands at 4 k-points): 19 s on 4 vCPUs (AMD EPYC).", "Our DFT code, r²SCAN DFPT Γ-point phonons, permittivity and Born charges with their ground state (10 atoms, 48 k-points, 324-point k-mesh for the density and further k-points of its own for the field's response): 2.6 min on 16 vCPUs (AMD EPYC).", "pydefect, finite-size charge corrections, 182 runs: 2 to 4 s each on 4 vCPUs (AMD EPYC), summing to 7.4 min.", "Its runs, timed or not, include those on the perfect crystal, and any on an element, but not those behind its hull of competing phases."]}}